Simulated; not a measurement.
{"formula": "NaTaTeO6", "space_group": "P-31c", "property": "refractive index and optical absorption", "method": {"name": "r²SCAN by independent particles, moved to HSE06's gap, without excitons, local fields, phonons or spin–orbit coupling", "program": "dft", "known_error": "In our tests on 54 crystals with direct gaps over 1.2 eV, it missed the refractive index measured below the gap by 3% on average, while Abbe numbers were about a quarter too high, and absorption near the edge was often only half the measured."}, "notes": ["If p, d or f levels of Te form a band edge, spin–orbit coupling mixes them, which can brighten a weak or forbidden transition, though not one that parity forbids, and can shrink the spread between polarisations.", "The onsets share the error of HSE06's gap. In our tests on 35 oxides of early transition metals to which it gave over 4 eV, HSE06's gap was always wider than the measured one, mostly an edge of absorption, by 1.0 eV on average.", "The remaining notes are on the crystal's structure and ground state.", "In a wide-gap oxide of Ti, V, Nb, Ta, Mo or W, the gap in r²SCAN is typically 0 to 15% below the measured edge of absorption, by our tests."], "values": {"refractive_index_at_long_wavelengths": 1.88, "electronic_permittivity": 3.52, "refractive_index_at_589_nm": 1.91, "refractive_index_at_589_nm_by_polarisation": {"across c": 1.97, "along c": 1.8}, "birefringence_at_long_wavelengths": 0.157, "birefringence_at_589_nm": 0.173, "abbe_number": 33, "onset_of_direct_absorption_at_1_per_μm_eV": 4.78, "onset_above_band_gap_eV": 0.56, "onset_of_direct_absorption_at_10_per_μm_eV": 5.37, "direct_absorption_at_589_nm_per_μm": 0, "efficiency_of_an_ideal_solar_cell_0.5_μm_thick_by_direct_absorption_percent": 0.0}, "structure": {"cell": {"a": 5.265, "c": 10.133}, "sites": [["Na", "2b", 0, 0, 0], ["Ta", "2c", "1/3", "2/3", 0.25], ["Te", "2d", "2/3", "1/3", 0.25], ["O", "12i", 0.0093, 0.3847, 0.6442]], "relaxed_in": "r²SCAN", "starting_structure": "a calculated one from the Alexandria database"}, "ground_state": {"method": "r²SCAN", "program": "dft", "energy_above_hull_meV_per_atom": 34, "magnetic_order": "none"}, "notes_on_the_results": {"notes": ["Every transition is moved up by 1.11 eV, which makes the least direct gap 4.36 eV, as in HSE06. The band gap in HSE06 is 4.22 eV, and without phonons nothing is absorbed between the two.", "The transition across r²SCAN's least direct gap, at Γ, is forbidden or nearly so: its Kane energy 2|p|²/m is under 0.01 eV. The first transition at that point whose mean Kane energy is 1 eV or more lies 1.05 eV higher.", "Direct absorption that is under 1 per μm, but can still matter in a thick piece, begins at the least direct gap of 4.36 eV.", "Some polarisation reaches 1 per μm at 4.61 eV, and at 4.81 eV all of them do, a spread of 0.21 eV. By axis, it is first reached at 4.81 eV across c and 4.61 eV along c. In between, the strongest absorption falls back to 1.3 per μm, at 4.81 eV.", "Up to 11 eV, the mean ε₂, smoothed by 0.1 eV, has peaks of 3.4 at 5.7 eV, 3.7 at 6.8 eV and 6.5 at 10.0 eV.", "The remaining notes are on the crystal's structure and ground state.", "The crystal lies 34 meV per atom above another structure of this formula, one from our own calculations in space group P2_1."]}, "run_times": {"this_property": ["HSE06 single point with band energies (18 atoms, 32 k-points, bands at 1 k-point): 16 s on 16 vCPUs (AMD EPYC).", "r²SCAN single point with independent-particle optics (18 atoms, 75 k-points, 137 bands, k·p interpolation between the k-points): 57 s on 4 vCPUs (Intel Xeon).", "r²SCAN single point with independent-particle optics (18 atoms, 75 k-points, 1 k-point for the optics, 39 empty bands): 22 s on 4 vCPUs (Intel Xeon).", "Together these used 9.5 vCPU-minutes."]}}